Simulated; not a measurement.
{"formula": "Na2TlTaO4", "space_group": "I-42m", "property": "band gap", "method": {"name": "HSE06, without phonons or spin–orbit coupling, but for the values that name the coupling", "program": "dft"}, "notes": ["The change that spin–orbit coupling makes to the gap is from HSE06 made self-consistent with it.", "Coordinates of k are in the reciprocal axes of the conventional cell."], "structure": {"cell": {"a": 5.882, "c": 7.652}, "sites": [["Na", "4d", 0, 0.5, 0.25], ["Tl", "2a", 0, 0, 0], ["Ta", "2b", 0, 0, 0.5], ["O", "8i", 0.1832, 0.1832, 0.3611]], "relaxed_in": "r²SCAN", "starting_structure": "a calculated one from the Alexandria database"}, "values": {"band_gap_eV": 4.64, "gap_type": "indirect", "valence_top_at": "zone-boundary point k = (0.5, 0.5, 0.5)", "conduction_bottom_at": "zone-boundary point k = (0.5, 0, 0.5)", "least_direct_gap_eV": 4.71, "least_direct_gap_at": "zone-boundary point k = (0.5, 0, 0.5)", "band_gap_with_spin_orbit_eV": 4.43, "least_direct_gap_with_spin_orbit_eV": 4.5}, "ground_state": {"method": "r²SCAN", "program": "dft", "energy_above_hull_meV_per_atom": 83, "band_gap_eV": 3.95, "band_gap_with_spin_orbit_eV": 3.72, "magnetic_order": "none"}, "notes_on_the_results": {"on_the_method": {"known_error": "In our tests on 35 oxides of early transition metals to which it gave over 4 eV, HSE06's gap was always wider than the measured one, mostly an edge of absorption, by 1.0 eV on average."}}, "run_times": {"this_property": ["HSE06 single point with band energies, 2 runs (8 atoms): 8 s (3×3×3 k-mesh, bands at 4 k-points) and 16 s (75 k-points, bands at 3 k-points) on 16 vCPUs (Intel Xeon).", "HSE06+SOC single point with band energies (8 atoms, 3×3×3 k-mesh, bands at 4 k-points): 50 s on 16 vCPUs (Intel Xeon).", "Together these used 20 vCPU-minutes."]}}